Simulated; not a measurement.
{"step": "CoCp(CO)2* → Co(CO)2* + (Cp)*", "covered_by": "CH3*, 8 in the cell, or 5.4 a nm²", "abbreviations": {"Cp": "cyclopentadienyl, C5H5"}, "face": "CoSi₂(111)", "about": "Part of a network of reactions for the thermal atomic layer deposition of CoSi2 on itself. The slab was cut from the crystal at rev-vdW-DF2's lattice (a = 5.349 Å), and is 10.7 Å thick, with its lowest 50% of atoms held and Si outermost. In rev-vdW-DF2 it had the lowest surface energy of 18 endings of 9 low-index faces that aren't polar, each in its smallest cell, at chemical potentials midway between those of the film's equilibria with its two neighbouring solids. In rev-vdW-DF2's tests of this slab with Cl, CO and an adatom, a finer k-mesh than the energies' moved an energy of adsorption by up to 0.02 eV (1.6%), a wider cell (where the site was the same) by 0.01 eV (1.2%), and more held layers by 0.09 eV (7.5%), where the percentages are of those energies' mean size.", "method": "Plane-wave PAW DFT in our DFT code. rev-vdW-DF2 made the structures and vibrations, from starts that learned potentials proposed, and r²SCAN+rVV10, optB88-vdW and RPBE are single points on those structures. optB88-vdW is close kin to rev-vdW-DF2, so their agreement shows little. RPBE has no dispersion, so it binds large fragments too weakly, to the slab and to each other. A star marks what is adsorbed. Energies are electronic, with no zero-point energy unless they say so. PET-MAD ran with D3 dispersion. The slab is Co48Si96, with its lowest 72 atoms held, in a cell of 1.49 nm² by 27.5 Å, with a dipole correction. Its k-mesh is 2×2 shifted for structures and 3×3 shifted for energies, which are extrapolated from a Gaussian smearing of 0.2 eV. Each energy had a search for lower electronic states. rev-vdW-DF2's also tested for a magnet, and the other methods have spin only where it found one. In a bond or a structure the slab's atoms are marked (s) and the layer's (l), and z is from the slab's highest atom under the layer alone. Atoms count as bonded within 1.22 times the sum of their covalent radii plus 0.1 Å, and hollows of different stacking aren't told apart. Wavenumbers are with the slab held still, so by the reduced mass the stretch of a bond to one of its atoms is too low, by up to about half where that atom is much the lighter. The layer is held still too, so the stretch of a heavy atom's bond to one of its light atoms can be several times too low. The layer's copies are spectators, and whatever the equation names is added to them. Every structure has that same count, which stay whole on the slab but are arranged anew, and its energy is taken against the layer alone, as its own search arranged it, which needn't be the lowest way. What is added can squeeze the spectators into the rest of a small cell, which can cost more than on a wide face at this coverage. Only a metal atom that is added, bare or in a complex, may bond to spectators, and not if one of its ligands is their like. Any other bond to one counts as another species, and so as another step. Whether such a layer would form, or last at a process's temperature, isn't tested here. Each reactant and product is at its lowest found, in a cell of its own with the whole layer. But CoCp(CO)2* was sought by landing the free molecule, so a lower form may lie behind a barrier. A path may pass through such a form, and the values still count from the given one.", "the_layer_alone_in_rev-vdW-DF2": {"copies_by_their_bonds": {"C to 1 Si": 8}, "it_rebuilds_the_face": "It moves atoms of the slab by up to about 0.9 Å."}, "search": "The learned potential PET-MAD began 32 scans, tried tops in 96 further arrangements of the spectators, and refined the lowest. DFT tried 3 of its lowest paths, and a lower one may exist. Moves between sites, of the spectators too, are taken to be faster than the step.", "known_errors": ["Against 15 barriers of small molecules on Ru, Rh, Ir and NiAl, derived from measurements (three are those of functionals that match molecular beams, one of them RPBE), the mean absolute error was 0.41 eV (46% of the mean size) in rev-vdW-DF2, 0.50 (55%) in r²SCAN+rVV10, 0.35 (39%) in optB88-vdW and 0.16 (18%) in RPBE. On average rev-vdW-DF2 put the 7 from the gas 0.56 eV (77%) too low, the 5 splittings on the surface 0.29 eV (31%) too low and the 3 recombinations 0.28 eV (22%) too high. In rev-vdW-DF2, 29 differences between them of over 0.2 eV (0.87 on average) were 58% off, and 86% had the right sign. So rev-vdW-DF2 missed our pass mark (0.2 eV and 25%, with differences under 50% off and 85% right in sign). RPBE met it. Trends between faces are barely tested. No measured case had a halogen, a precursor or a large ligand, or was on Mo or a silicide.", "In all 26 whole reactions that were checked against tabulated enthalpies (of metal halides, carbonyls and RuO₄), all four methods put the way from the gaseous precursor to the film too far uphill, by a mean 1.6 to 1.9 eV a molecule (47% to 57% of the mean size). Their spread doesn't show this error, and how it's shared among the steps is unknown.", "That check is of clean faces. Among spectators only two values were checked, water's binding among O on Ru and CO's barrier to burning among O on Rh (with 0.44 of a layer, against the measured 0.5), and the mean absolute error was 0.18 eV (20% of the mean size) in rev-vdW-DF2, 0.33 (37%) in r²SCAN+rVV10, 0.18 (21%) in optB88-vdW and 0.27 (30%) in RPBE. These are too few for a pass.", "A lower arrangement may exist. A fragment that is no step's reactant has seldom had such a start.", "Of 161 random states and tops on covered faces, a search twice as long from another seed found one lower by over 0.1 eV for 29 (18%), by 1.12 eV at most, and only a higher one for 25. It found one for 1 of the 2 that had none.", "In 14 random cases with no spin in the narrower cells, VASP's r²SCAN+rVV10 gave the saddles' heights over their two ends within 0.008 eV of this program's on average (1.0% of their mean size), and 0.04 eV at worst."], "outcome": "The top is a saddle that was converged on DFT's forces, with a negative curvature along its mode. DFT relaxations from its two sides gave the structures before and after it. Those could stop at 0.05 eV/Å, so either may be a shelf and no true minimum.", "top_above_the_reactants_eV": {"covered": {"rev-vdW-DF2": 0.3, "r²SCAN+rVV10": 0.42, "optB88-vdW": 0.2, "RPBE": 0.15, "range": "0.27 eV, 101% of their mean size (0.22 eV without RPBE)"}, "clean": {"rev-vdW-DF2": 0.69, "r²SCAN+rVV10": 0.84, "optB88-vdW": 0.72, "RPBE": 0.81}}, "top_above_the_free_molecule_eV": {"covered": {"rev-vdW-DF2": -0.9, "r²SCAN+rVV10": -0.83, "optB88-vdW": -1.13, "RPBE": 1.01, "range": "2.14 eV, 221% of their mean size (0.30 eV without RPBE)", "signs": "differ, but only by RPBE's"}, "clean": {"rev-vdW-DF2": -0.64, "r²SCAN+rVV10": -0.79, "optB88-vdW": -0.6, "RPBE": 0.86}}, "rise_of_the_top_from_the_clean_face_eV": {"rev-vdW-DF2": -0.26, "r²SCAN+rVV10": -0.04, "optB88-vdW": -0.53, "RPBE": 0.15, "range": "0.68 eV, 278% of their mean size (0.49 eV without RPBE)", "signs": "differ, but only by RPBE's"}, "entrance": "PET-MAD pressed the molecule through the layer onto the slab and lifted it off in several ways, and DFT relaxed only the highest point of the lowest one or two, with the height of its centre held and springs that keep its bonds from stretching far, which can raise it. A point whose layer then moved by over 0.8 Å is passed over, so the easiest way in may be lower. It lay 3.3 Å from the slab, and at -0.33 eV against the free molecule in rev-vdW-DF2. So no clear barrier over the gas was seen, but the potential may hide one further in. The layer moved by up to 0.6 Å in that relaxation, so a point further in may lie higher.", "rates": {"about": "By transition-state theory, at kT/h over the highest in free energy of the top and the two sides, with no tunnelling, diffusion or count of equivalent paths. Where two fragments meet, a constant is per site, and is to be multiplied by both coverages. The adsorbate's atoms vibrate harmonically on a rigid slab, with imaginary modes and those under 50 cm⁻¹ raised to that, which understates the entropy of what is loosely bound. They leave out the layer's own vibrations and the entropy of its arrangements. The products apart have no energy here, so no rise to them is counted.", "°C": [200, 300, 400], "forward": {"rev-vdW-DF2_zero_point_change_to_the_top_eV": -0.03, "rev-vdW-DF2_prefactor_over_the_top_at_300_°C_per_s": "1.0e+14", "log10_rate_constant_per_s": {"rev-vdW-DF2": [11.0, 11.6, 12.0], "r²SCAN+rVV10": [9.7, 10.5, 11.1], "optB88-vdW": [12.0, 12.5, 12.8], "RPBE": [12.6, 12.9, 13.1], "range": [2.9, 2.4, 2.0], "range_without_RPBE": [2.3, 2.0, 1.7]}}, "from_the_gas": {"about": "Of an ideal gas that is trapped at every collision, and then either leaves or takes this step, on 15 sites a nm². It assumes a free way to where the path begins, which may be a ready hole in the layer, so the real chance may be orders of magnitude lower.", "collisions_per_site_and_s_at_10_Pa": [6000.0, 5500.0, 5000.0], "log10_chance_per_collision_if_the_way_in_is_free": {"rev-vdW-DF2": [0.0, 0.0, 0.0], "r²SCAN+rVV10": [0.0, 0.0, -0.1], "optB88-vdW": [0.0, 0.0, 0.0], "RPBE": [-16.6, -14.6, -13.2], "range": [16.6, 14.6, 13.2], "range_without_RPBE": [0.0, 0.0, 0.1]}}}, "in_rev-vdW-DF2": {"apart": {"CoCp(CO)2*": "Co to 1 Co and 1 Si; C to 1 Si; C to 1 Co and 1 Si; O to 1 Si"}, "along_the_path": {"before": {"eV_against_the_top_on_the_structures_mesh": -0.15, "parting_Co1–C8_Å": 2.1, "bonded": "Co to 1 Co and 2 Si; C to 1 Si (×2)"}, "top": {"eV_against_the_top_on_the_structures_mesh": 0.0, "parting_Co1–C8_Å": 2.71, "bonded": "Co to 1 Co and 3 Si; C to 1 Si (×2)"}, "after": {"eV_against_the_top_on_the_structures_mesh": -0.17, "parting_Co1–C8_Å": 3.78, "bonded": "Co to 1 Co and 3 Si; C to 1 Si (×2)"}}, "at_the_top": {"bonds_to_the_slab_Å": {"Co1–Si(s)": [2.47, 2.61, 2.67], "Co1–Co(s)": [2.54], "C4–Si(s)": [1.99], "C14–Si(s)": [2.4]}, "own_bonds_Å": {"C2–C4": 1.48, "C4–C6": 1.49, "C6–C8": 1.38, "C2–C10": 1.36, "C8–C10": 1.45, "Co1–C12": 1.75, "C12–O13": 1.16, "Co1–C14": 1.75, "C14–O15": 1.17}, "bader_charge_e": -0.84, "bader_charges_e": {"Co1": 0.33, "C2": -0.03, "C4": -0.53, "C6": -0.08, "C8": -0.05, "C10": -0.03, "C12": 0.83, "O13": -1.13, "C14": 0.76, "O15": -1.13}, "work_function_eV": {"the_layer_alone": 4.21, "with_it": 4.34}, "wavenumbers_cm-1": "62i 54 84 89 94 106 120 138 153 160 170 230 267 332 388 443 515 530 556 564 625 730 747 795 809 879 900 911 949 988 1026 1060 1099 1173 1261 1360 1412 1528 1893 1936 2946 3120 3129 3143 3164", "to_the_nearest_spectators_Å": ["H3–H(l) 1.98", "H5–H(l) 2.11", "H5–H(l) 2.12"], "structure_Å": "Co1 0.00 0.00 1.43; C2 -2.51 -3.08 2.86; H3 -3.50 -3.52 2.87; C4 -1.42 -3.54 1.96; H5 -1.15 -4.59 2.12; C6 -0.28 -2.66 2.34; H7 0.76 -2.90 2.11; C8 -0.69 -1.79 3.34; H9 -0.03 -1.18 3.95; C10 -2.09 -2.04 3.63; H11 -2.68 -1.49 4.35; C12 1.18 0.63 2.56; O13 1.76 1.17 3.40; C14 -1.45 0.63 2.19; O15 -2.27 0.98 2.95; Co(s) 0.17 0.00 -1.10; Si(s) -1.96 0.04 -0.08; Si(s) 1.22 -1.79 -0.14; Si(s) 1.15 1.83 -0.05; Si(s) -1.92 -3.66 0.03; H(l) -4.58 -5.11 2.38; H(l) 0.37 -6.04 2.31; H(l) -2.06 -6.49 2.35"}}, "notes": ["In RPBE the reactant lies above the free molecule at this structure, so barriers and rates from that state mean little there."], "doubts": ["Some of these results are doubtful; see the notes after them."], "notes_on_the_results": {"doubts": ["CoCp(CO)2*, with the layer, moves an atom of the slab by about 0.92 Å, so it doesn't simply lie on the face as that was cut.", "The top, with the layer, moves an atom of the slab by about 1.0 Å, so it doesn't simply lie on the face as that was cut."]}, "run_times": ["a search for a fragment's layers with the learned potential PET-MAD (224 atoms): 6,232 s on 16 vCPUs (AMD EPYC).", "anneals by molecular dynamics, and relaxations with a learned potential, and not DFT (176 atoms): 115 s on one shared H100.", "relaxations with a learned potential, and not DFT (176 atoms): 1 s on one shared H100.", "rev-vdW-DF2 relaxation of a slab in our DFT code, 4 runs (176 atoms): 101 to 606 s each on 16 vCPUs (AMD EPYC, Intel Xeon).", "rev-vdW-DF2 single point on a slab in our DFT code, with a search for lower electronic states, 3 runs (176 to 191 atoms): 101 to 895 s each on 16 vCPUs (AMD EPYC, Intel Xeon).", "a search for a fragment's poses with the learned potential PET-MAD (159 atoms): 2,742 s on 16 vCPUs (AMD EPYC).", "a search for a step's saddles with the learned potential PET-MAD, 2 runs (159 to 191 atoms): 8,185 to 10,193 s each on 16 vCPUs (AMD EPYC, Intel Xeon).", "a search for a fragment's poses among spectators with the learned potential PET-MAD (191 atoms): 4,740 s on 16 vCPUs (AMD EPYC).", "rev-vdW-DF2 search for a saddle and its ends in our DFT code, with the learned potential PET-MAD choosing the steps (191 atoms): 1,671 s on 16 vCPUs (AMD EPYC).", "r²SCAN+rVV10 single point on a slab in our DFT code, with a search for lower electronic states, 2 runs (176 to 191 atoms): 411 to 745 s each on 16 vCPUs (AMD EPYC, Intel Xeon).", "optB88-vdW single point on a slab in our DFT code, with a search for lower electronic states, 2 runs (176 to 191 atoms): 136 to 193 s each on 16 vCPUs (AMD EPYC, Intel Xeon).", "RPBE single point on a slab in our DFT code, with a search for lower electronic states, 2 runs (176 to 191 atoms): 73 to 113 s each on 16 vCPUs (Intel Xeon).", "rev-vdW-DF2 force constants of an adsorbate by finite differences in our DFT code, 3 runs (191 atoms): 950 to 1,244 s each on 16 vCPUs (AMD EPYC, Intel Xeon)."]}